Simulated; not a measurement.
{"formula": "TiTa2VC4", "space_group": "P2/m", "property": "altermagnetism and spin splitting", "method": {"name": "r²SCAN", "program": "dft", "known_error": "Its classing of a given order agreed with a second analysis for all 137 antiferromagnets in our tests, so it is as sure as the calculated order and structure."}, "notes": ["The values leave out spin–orbit coupling.", "The remaining notes are on the crystal's structure and ground state.", "r²SCAN can give a metal moments that are too large, or that the real one lacks, and can choose the wrong order."], "values": {"is_altermagnet": false, "largest_spin_moment_within_a_sphere_μB": 0.73}, "structure": {"cell": {"a": 5.318, "b": 3.1, "c": 5.357, "beta": 109.55}, "sites": [["Ti", "1a", 0, 0, 0], ["Ta", "1e", 0.5, 0.5, 0], ["Ta", "1g", 0.5, 0, 0.5], ["V", "1f", 0, 0.5, 0.5], ["C", "2m", 0.2435, 0, 0.7466], ["C", "2n", 0.2446, 0.5, 0.2498]], "relaxed_in": "r²SCAN", "starting_structure": "a calculated one from the Alexandria database"}, "ground_state": {"method": "r²SCAN", "program": "dft", "energy_above_hull_meV_per_atom": 53, "magnetic_order": "antiferromagnetic"}, "notes_on_the_results": {"notes": ["In the calculated order, spins are opposed in all of the V–V pairs at 3.10 Å. The real crystal's pattern can be another.", "It isn't an altermagnet, since a translation takes one spin's atoms to the other's, which makes the two spins' bands the same at every k-point. None of the orders that were searched is one."]}}